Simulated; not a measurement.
{"formula": "ScPdGa2", "space_group": "Cmcm", "property": "electric field gradients and quadrupole couplings", "method": {"name": "r²SCAN", "program": "our DFT code", "known_error": "In our tests on 74 crystals, 83 quadrupole couplings of various elements lay typically 10% from the measured ones, and within 25% four times in five, though small ones can be far off."}, "notes": ["The gradients are for atoms at rest. Vzz is the tensor's principal value of largest size. A coupling is the size of eQVzz/h, for the isotope's tabulated quadrupole moment Q (Stone, IAEA, INDC(NDS)-0833, 2021).", "The gradient at Pd is what is left of large parts that cancel. In our repeats of gradients over 0.3 × 10²¹ V/m² that passed our other checks, our DFT code's and VASP's sizes differed by over a quarter at 3 of 36 sites of Pd and 12 of 55 of Pt."], "caution": "Some of these results are doubtful; see the notes after them.", "structure": {"cell": {"a": 4.252, "b": 9.793, "c": 6.449}, "sites": [["Sc", "4c", 0, 0.0842, 0.25], ["Pd", "4c", 0, 0.7982, 0.25], ["Ga", "8f", 0, 0.3725, 0.0496]], "relaxed_in": "r²SCAN", "starting_structure": "a calculated one from the Alexandria database"}, "values": {"sites": {"Sc": {"Vzz_1e21_V_per_m2": 1.56, "asymmetry": 0.92, "isotope": "45Sc", "quadrupole_coupling_size_MHz": 8.31, "highest_NQR_line_MHz": 1.62}, "Pd": {"Vzz_1e21_V_per_m2": 4.17, "asymmetry": 0.46, "isotope": "105Pd", "quadrupole_coupling_size_MHz": 66.5, "highest_NQR_line_MHz": 19.2}, "Ga": {"Vzz_1e21_V_per_m2": 3.51, "asymmetry": 0.08, "Vzz_axis": "at 42° to its shortest bond (to Pd)", "isotope": "69Ga", "quadrupole_coupling_size_MHz": 14.5, "highest_NQR_line_MHz": 7.27}}}, "ground_state": {"method": "r²SCAN", "program": "our DFT code", "energy_above_hull_meV_per_atom": 0, "magnetic_order": "none"}, "notes_on_the_results": {"notes": ["Among the atoms of Ga, Vzz lies along 2 different directions.", "By Löwdin's projections, Ga's p orbital along the axis of Vzz holds 0.75 electrons, and the two across it 0.85 each on average. These counts move charge from anions to cations, so they compare only between sites with like neighbours, and to about 0.03 electron. In our tests an imbalance of under 0.2 electron followed the gradient poorly.", "At Sc and Pd, a coarser mesh of k-points may change the gradient by up to a quarter, or by 0.04 × 10²¹ V/m² where it is small.", "Where the asymmetry is near 1, Vzz's sign and axis say little."]}, "run_times": {"this_property": ["Our DFT code, r²SCAN single point with electric field gradients, 2 runs (8 atoms): 10 s (1,350 k-points) and 24 s (3,000 k-points) on 16 vCPUs (AMD EPYC).", "Our DFT code, r²SCAN single point (8 atoms, 648 k-points): 32 s on 4 vCPUs (AMD EPYC).", "Together these used 11 vCPU-minutes."]}}